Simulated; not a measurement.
{"formula": "LaScMgZn", "space_group": "P4mm", "property": "electric field gradients and quadrupole couplings", "method": {"name": "r²SCAN", "program": "dft", "known_error": "In our tests on 74 crystals, none a known magnet or with a U, 83 quadrupole couplings lay typically 10% from the measured ones, but small ones can be far off, and in four salts with nearly degenerate d orbitals Fe's Mössbauer splittings were mostly 1.6 to 3 times too large."}, "notes": ["The gradients are for atoms at rest. Vzz is the tensor's principal value of largest size. A coupling is the size of eQVzz/h, for the isotope's tabulated quadrupole moment Q (Stone, IAEA, INDC(NDS)-0833, 2021).", "The gradients are those of the magnetic state, whose order, uneven filling of the orbitals or slight distortion can give a site a gradient or an asymmetry that the structure's symmetry forbids. Where it makes a site's atoms differ, the largest is given. An NQR line leaves out the hyperfine field of that order, which would split it."], "caution": "Some of these results are doubtful; see the notes after them.", "values": {"sites": {"La": {"Vzz_1e21_V_per_m2": -11.9, "asymmetry": 0.0, "isotope": "139La", "quadrupole_coupling_size_MHz": 59.2, "highest_NQR_line_MHz": 12.7}, "Sc": {"Vzz_1e21_V_per_m2": 2.24, "asymmetry": 0.0, "Vzz_axis": "along c", "isotope": "45Sc", "quadrupole_coupling_size_MHz": 11.9, "highest_NQR_line_MHz": 2.55}, "Mg": {"Vzz_1e21_V_per_m2": -0.31, "asymmetry": 0.0, "isotope": "25Mg", "quadrupole_coupling_size_MHz": 1.48, "highest_NQR_line_MHz": 0.445}, "Zn": {"Vzz_1e21_V_per_m2": -1.03, "asymmetry": 0.0, "isotope": "67Zn", "quadrupole_coupling_size_MHz": 3.05, "highest_NQR_line_MHz": 0.915}}}, "structure": {"cell": {"a": 3.548, "c": 7.841}, "sites": [["La", "1a", 0, 0, 0], ["Sc", "1a", 0, 0, 0.4424], ["Mg", "1b", 0.5, 0.5, 0.6853], ["Zn", "1b", 0.5, 0.5, 0.2716]], "relaxed_in": "r²SCAN", "starting_structure": "a calculated one from the Alexandria database"}, "ground_state": {"method": "r²SCAN", "program": "dft", "energy_above_hull_meV_per_atom": 60, "magnetic_order": "ferromagnetic", "kind_of_order_is_decided_in_this_method": false}, "notes_on_the_results": {"notes": ["At La, Mg and Zn, a coarser mesh of k-points may change the gradient by up to a quarter, or by 0.04 × 10²¹ V/m² where it is small.", "The remaining notes are on the crystal's structure and ground state.", "The magnetic order is undecided, since a rougher run with opposed spins, which are slight within the atomic spheres, ended near or below parallel spins and wasn't followed up. DFT often gives a metal weak moments that the real one lacks, so this one's may not be real."]}, "run_times": {"this_property": ["r²SCAN single point with electric field gradients, 2 runs (4 atoms, spin-polarised): 63 s (4,046 k-points) and 2.2 min (9,680 k-points) on 16 vCPUs (AMD EPYC)."]}}